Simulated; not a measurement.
{"material": "amorphous SiO₂/largely crystalline HfO₂ with an oxide layer of 50% Li and 50% Sn, at 3.6×10¹⁴ cations/cm²", "family": "thinner and thicker dipole layers between amorphous silica and largely crystalline hafnia", "design": {"dopant": "Sn", "codopant": "Li", "share": 50, "cations": 4}, "added_cations_1e14_per_cm2": {"Li": 1.81, "Sn": 1.81}, "method": "Learned potentials made this structure. NEP89 quenched the two films, and PET-MAD relaxed them, and then, with every mass set to 25 u, melted the middle of the stack at 5000 K, held it at 3200 K for 4.5 ps, cooled it to 1400 K in 9 ps and then to 100 K, and relaxed it. r²SCAN at 500 eV (PAW, Γ point, dipole correction) then relaxed it for up to 12 steps, towards 0.12 eV/Å. Atoms tagged 0 stayed where the potentials put them, and those tagged 2 moved as one body. The undoped stacks' and crystalline oxides' values were calculated beforehand in the DFT code, with the same PAW files. A threshold shift is the vacuum step of a blank, which is the same stack with a layer of HfO₂, less this stack's. The blank's layer has as many cations as this one. What HSE06 adds to the blank is taken from a blank with eight. No cell was tested for whether bonds still join the silica to the hafnia.", "check_against_measurements": "At this dose the method failed its check. With La, Al and Y, mean shifts from the blank were 0.165 V off, where predicting no shift gives 0.166, though the three came out in the measured order. From the stack with no layer, which wasn't the check's zero, they were 0.05 V off. The measured values were interpolated or scaled from other doses, and the other elements and quantities are unchecked at this one. No measured shift was compared for Li. No measured shift was compared for Sn.", "limits": "There is no silicon channel, gate metal or fixed charge, and the layer was put at the interface by hand. The potentials have no explicit long-range electrostatics. PET-MAD's energies favour large dipoles more than r²SCAN's do, so it probably exaggerates differences between layers. The slab's free faces can set its gap. The melt's height is fixed by an assumed volume for each oxide, which the added thickness mostly repeats.", "note": "This is one small glass. Its step scatters from glass to glass by 0.6 to 1.2 V, depending on the layer, so only the mean of many is a prediction. A state's shares are as the DFT code divides it among the atoms, and another division would give other shares.", "zero_of_the_shifts": "The blank only adds HfO₂ to HfO₂, which should shift nothing, yet its vacuum step lies 0.21 ± 0.05 V from that of the stack with no layer, for an unknown cause. So the zero of these shifts is unsure by about that much, and those from the blank were mostly more negative than the measured ones.", "threshold_shift_of_all_cells_V": {"mean": -0.306, "standard_error": 0.077, "cells": 124, "mean_from_the_stack_with_no_layer": -0.094}, "r2SCAN": {"vacuum_step_hafnia_less_silica_eV": -2.105, "slab_gap_eV": 4.103, "highest_filled_state_shares": {"O": 0.93, "Si": 0.01, "Hf": 0.02, "Li": 0.01, "Sn": 0.02}, "lowest_empty_state_shares": {"O": 0.4, "Si": 0.0, "Hf": 0.6, "Li": 0.0, "Sn": 0.0}, "threshold_shift_V": 0.49, "largest_force_left_eV_per_angstrom": 0.116, "dopants": {"Li": {"effective_coordination_number": 3.81, "oxygen_bond_angstrom": 2.036, "share_of_its_oxygens_on_Si": 0.44, "share_of_its_oxygens_on_Hf": 0.56}, "Sn": {"effective_coordination_number": 5.13, "oxygen_bond_angstrom": 2.018, "share_of_its_oxygens_on_Si": 0.4, "share_of_its_oxygens_on_Hf": 0.5}}, "Si_O_Si_bridges": 44, "oxygens_on_one_Si": 8, "O_O_bonds": 0}, "structure_from_the_learned_potentials": {"cell_angstrom": [10.5, 10.5, 27.0], "elements": "O O Si O O O O Si O O O Si O O O Si O Si Si O O O O O O O Si O Si Si O O O Si O O Si O Si O Si O O O O Si O O Si O Si O O O O Si O O Si O O Si Si O O Si Si O Si Si O O O O Hf O O O O O O O O O Hf Hf O Hf Hf O O Hf O Hf O O O Hf O Hf Hf O O O O O O Hf Hf O O O Hf Hf O O Hf O Hf O O Hf O O O Hf O O O O Hf Hf O Hf O O O Hf O O O O Hf Hf Li O O Sn Li O O Sn O", "tags": "100010011000011001001011001001101010111110011001111100111000010011110011221211122212221211122112112121212221221112121211222212211112221121112121111111111", "positions_angstrom": [[6.463, 9.285, 9.797], [10.329, 9.98, 5.377], [3.38, 1.358, 6.08], [6.757, 5.049, 8.274], [0.937, 9.32, 9.742], [6.169, 8.656, 5.577], [4.841, 9.188, 7.759], [9.634, 7.857, 13.015], [4.859, 5.444, 13.413], [3.032, 5.545, 5.152], [8.821, 7.913, 5.453], [7.364, 7.682, 6.12], [7.902, 3.769, 6.305], [3.974, 8.977, 10.111], [2.851, 2.081, 10.176], [0.332, 0.782, 6.195], [10.494, 8.426, 7.485], [4.059, 2.119, 9.099], [10.331, 9.633, 8.574], [9.469, 2.91, 8.301], [10.45, 6.955, 10.056], [4.723, 3.605, 8.901], [4.714, 6.311, 9.77], [5.09, 0.902, 9.478], [10.488, 4.592, 6.597], [1.016, 7.548, 5.186], [10.022, 3.765, 9.602], [3.54, 8.05, 5.814], [9.413, 3.357, 6.74], [3.993, 7.478, 10.721], [6.218, 6.741, 17.372], [0.295, 0.471, 7.799], [8.915, 4.862, 10.058], [10.304, 8.426, 5.855], [4.722, 7.662, 12.195], [1.853, 0.997, 5.76], [0.99, 8.014, 10.714], [7.852, 7.242, 10.2], [2.929, 2.052, 11.809], [10.166, 10.395, 14.787], [10.377, 2.313, 12.452], [9.912, 2.078, 5.873], [6.963, 6.157, 5.817], [5.923, 4.474, 11.067], [0.865, 4.528, 9.058], [3.625, 4.202, 5.918], [1.872, 6.428, 7.317], [2.402, 7.217, 10.875], [7.684, 8.469, 9.179], [10.11, 7.533, 14.5], [5.568, 4.89, 9.503], [10.347, 3.005, 10.974], [3.558, 1.579, 7.687], [3.666, 2.724, 5.228], [3.647, 3.504, 12.138], [5.047, 9.802, 9.247], [3.931, 0.865, 12.288], [4.324, 0.111, 5.613], [2.386, 6.914, 5.834], [5.187, 4.408, 6.285], [7.48, 7.823, 7.72], [4.731, 7.026, 13.735], [4.714, 9.126, 6.158], [2.556, 3.998, 7.141], [6.07, 7.614, 14.473], [9.093, 6.329, 10.675], [5.118, 4.135, 12.487], [1.45, 1.776, 12.476], [6.7, 4.818, 6.662], [1.29, 4.928, 7.553], [9.153, 6.457, 12.285], [8.853, 9.588, 9.17], [6.525, 5.588, 21.784], [1.275, 8.342, 20.023], [2.881, 3.054, 16.222], [1.267, 5.615, 19.832], [8.407, 8.917, 13.007], [3.154, 1.636, 17.644], [9.896, 1.846, 17.717], [4.779, 8.344, 20.012], [4.778, 0.369, 19.826], [6.526, 0.338, 21.779], [8.57, 7.427, 16.823], [3.023, 5.59, 21.778], [10.028, 9.462, 20.321], [8.274, 1.625, 21.416], [2.965, 4.338, 18.185], [8.274, 6.874, 21.414], [1.269, 0.596, 17.662], [3.035, 9.665, 18.195], [10.205, 3.1, 13.891], [4.775, 1.627, 21.41], [4.774, 3.093, 20.021], [4.849, 0.369, 17.662], [8.204, 1.834, 15.688], [10.025, 8.027, 21.848], [6.563, 4.36, 18.183], [8.327, 0.575, 17.649], [6.523, 8.03, 21.835], [4.749, 5.434, 17.755], [4.775, 6.879, 21.405], [8.087, 9.759, 16.004], [6.523, 2.779, 21.845], [6.644, 1.729, 17.979], [1.271, 3.09, 20.02], [10.022, 5.585, 21.784], [8.281, 8.339, 20.023], [10.098, 8.744, 16.042], [10.02, 4.209, 20.314], [10.022, 2.777, 21.841], [8.266, 4.338, 16.198], [10.016, 4.883, 18.154], [8.183, 5.702, 17.679], [3.022, 4.21, 20.314], [10.042, 9.766, 18.046], [3.028, 8.029, 21.835], [2.925, 8.343, 16.406], [10.028, 0.337, 21.792], [9.994, 3.072, 15.868], [3.288, 6.778, 17.602], [3.023, 2.778, 21.84], [3.028, 9.462, 20.31], [8.281, 0.363, 19.836], [4.776, 5.614, 19.828], [0.992, 7.41, 16.857], [1.273, 1.626, 21.412], [3.03, 0.338, 21.777], [5.394, 1.42, 15.911], [6.462, 0.074, 13.631], [6.572, 9.632, 18.139], [6.606, 3.017, 16.453], [6.525, 4.211, 20.315], [8.272, 3.086, 20.021], [1.272, 6.876, 21.412], [1.259, 4.397, 16.133], [4.767, 9.303, 16.312], [8.272, 5.614, 19.832], [1.364, 5.665, 17.693], [3.268, 2.118, 14.578], [4.792, 4.082, 16.248], [1.271, 0.367, 19.832], [1.551, 9.78, 16.121], [6.532, 9.462, 20.31], [6.632, 8.366, 16.281], [1.408, 0.751, 14.467], [1.167, 1.888, 16.064], [5.938, 3.085, 13.432], [8.418, 0.256, 13.975], [6.534, 8.84, 12.702], [0.423, 8.427, 12.171], [3.47, 7.429, 14.672], [4.996, 1.367, 13.892], [9.189, 1.232, 12.429]]}, "structure_after_r2SCAN": {"cell_angstrom": [10.5, 10.5, 27.0], "elements": "O O Si O O O O Si O O O Si O O O Si O Si Si O O O O O O O Si O Si Si O O O Si O O Si O Si O Si O O O O Si O O Si O Si O O O O Si O O Si O O Si Si O O Si Si O Si Si O O O O Hf O O O O O O O O O Hf Hf O Hf Hf O O Hf O Hf O O O Hf O Hf Hf O O O O O O Hf Hf O O O Hf Hf O O Hf O Hf O O Hf O O O Hf O O O O Hf Hf O Hf O O O Hf O O O O Hf Hf Li O O Sn Li O O Sn O", "tags": "100010011000011001001011001001101010111110011001111100111000010011110011221211122212221211122112112121212221221112121211222212211112221121112121111111111", "positions_angstrom": [[6.472, 9.248, 9.82], [10.329, 9.98, 5.377], [3.38, 1.358, 6.08], [6.757, 5.049, 8.274], [0.959, 9.302, 9.715], [6.169, 8.656, 5.577], [4.841, 9.188, 7.759], [9.849, 7.631, 12.919], [5.075, 5.264, 13.355], [3.032, 5.545, 5.152], [8.821, 7.913, 5.453], [7.364, 7.682, 6.12], [7.902, 3.769, 6.305], [3.998, 8.965, 10.1], [2.898, 2.034, 10.131], [0.332, 0.782, 6.195], [10.494, 8.426, 7.485], [4.108, 2.106, 9.069], [10.331, 9.633, 8.574], [9.469, 2.91, 8.301], [10.463, 6.938, 9.924], [4.723, 3.605, 8.901], [4.776, 6.287, 9.651], [5.167, 0.903, 9.421], [10.488, 4.592, 6.597], [1.016, 7.548, 5.186], [10.07, 3.73, 9.581], [3.54, 8.05, 5.814], [9.413, 3.357, 6.74], [4.04, 7.422, 10.593], [6.515, 6.462, 17.059], [0.295, 0.471, 7.799], [8.936, 4.815, 9.977], [10.304, 8.426, 5.855], [4.823, 7.492, 12.038], [1.853, 0.997, 5.76], [1.066, 7.932, 10.583], [7.893, 7.229, 10.209], [3.082, 1.927, 11.74], [10.449, 10.135, 14.572], [10.547, 2.2, 12.353], [9.912, 2.078, 5.873], [6.963, 6.157, 5.817], [6.037, 4.435, 10.988], [0.902, 4.511, 9.058], [3.625, 4.202, 5.918], [1.872, 6.428, 7.317], [2.461, 7.104, 10.658], [7.698, 8.453, 9.178], [10.344, 7.219, 14.373], [5.602, 4.866, 9.462], [10.446, 2.974, 10.934], [3.558, 1.579, 7.687], [3.666, 2.724, 5.228], [3.828, 3.358, 12.092], [5.074, 9.797, 9.241], [4.105, 0.71, 12.08], [4.324, 0.111, 5.613], [2.386, 6.914, 5.834], [5.187, 4.408, 6.285], [7.48, 7.823, 7.72], [4.94, 6.859, 13.551], [4.714, 9.126, 6.158], [2.556, 3.998, 7.141], [6.307, 7.455, 14.219], [9.143, 6.274, 10.58], [5.306, 3.985, 12.396], [1.609, 1.651, 12.396], [6.7, 4.818, 6.662], [1.29, 4.928, 7.553], [9.309, 6.275, 12.179], [8.856, 9.584, 9.177], [6.844, 5.317, 21.505], [1.594, 8.071, 19.745], [3.172, 2.814, 15.974], [1.586, 5.344, 19.554], [8.637, 8.701, 12.915], [3.458, 1.383, 17.381], [10.191, 1.616, 17.527], [5.098, 8.073, 19.733], [5.096, 0.098, 19.548], [6.844, 0.067, 21.501], [8.857, 7.228, 16.651], [3.342, 5.319, 21.499], [10.347, 9.191, 20.042], [8.592, 1.354, 21.138], [3.271, 4.073, 17.916], [8.593, 6.603, 21.135], [1.56, 0.378, 17.408], [3.348, 9.42, 17.949], [10.388, 2.987, 13.778], [5.094, 1.356, 21.132], [5.093, 2.822, 19.743], [5.161, 0.14, 17.395], [8.529, 1.602, 15.496], [10.344, 7.756, 21.57], [6.865, 4.102, 17.917], [8.622, 0.346, 17.406], [6.842, 7.758, 21.557], [5.054, 5.169, 17.481], [5.094, 6.608, 21.127], [8.36, 9.536, 15.762], [6.842, 2.508, 21.566], [6.933, 1.488, 17.733], [1.59, 2.819, 19.742], [10.341, 5.314, 21.505], [8.6, 8.068, 19.745], [10.393, 8.515, 15.834], [10.339, 3.938, 20.035], [10.34, 2.506, 21.563], [8.502, 4.143, 15.915], [10.324, 4.562, 17.808], [8.467, 5.468, 17.411], [3.34, 3.939, 20.035], [10.342, 9.531, 17.799], [3.347, 7.758, 21.556], [3.209, 8.132, 16.217], [10.347, 0.066, 21.514], [10.288, 2.948, 15.747], [3.596, 6.511, 17.34], [3.341, 2.507, 21.562], [3.347, 9.19, 20.031], [8.599, 0.092, 19.557], [5.095, 5.343, 19.55], [1.294, 7.207, 16.678], [1.592, 1.354, 21.134], [3.348, 0.066, 21.499], [5.715, 1.161, 15.646], [6.732, -0.116, 13.351], [6.882, 9.376, 17.88], [6.9, 2.772, 16.178], [6.844, 3.939, 20.037], [8.59, 2.815, 19.742], [1.591, 6.605, 21.134], [1.613, 4.212, 15.844], [5.069, 9.07, 16.082], [8.591, 5.342, 19.553], [1.689, 5.434, 17.423], [3.532, 1.804, 14.377], [5.082, 3.812, 15.989], [1.589, 0.096, 19.553], [1.854, 9.572, 15.883], [6.85, 9.191, 20.032], [6.919, 8.132, 16.036], [1.669, 0.52, 14.258], [1.43, 1.698, 15.851], [6.167, 2.896, 13.258], [8.676, 0.052, 13.81], [6.793, 8.639, 12.457], [0.62, 8.242, 12.1], [3.686, 7.251, 14.484], [5.262, 1.137, 13.635], [9.404, 1.077, 12.297]]}, "run_times": ["melt and quench of 2 cells with the learned potential PET-MAD, 64 runs (153 atoms): 2,410 to 6,810 s each on 4 vCPUs (AMD EPYC, Intel Xeon).", "r²SCAN relaxation, 128 runs (153 atoms): 100 to 807 s each on 16 vCPUs (AMD EPYC, Intel Xeon).", "HSE06 single point, 4 runs (153 atoms): 536 to 932 s each on 16 vCPUs (AMD EPYC, Intel Xeon)."]}